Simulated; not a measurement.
{"formula": "C18H32CdN6O8", "space_group": "C2", "property": "electric field gradients and quadrupole couplings", "method": {"name": "r²SCAN+rVV10", "program": "dft", "known_error": "In our tests on 74 crystals, 83 quadrupole couplings of various elements lay typically 10% from the measured ones, and within 25% four times in five, though small ones can be far off."}, "notes": ["The gradients are for atoms at rest. Vzz is the tensor's principal value of largest size. A coupling is the size of eQVzz/h, for the isotope's tabulated quadrupole moment Q (Stone, IAEA, INDC(NDS)-0833, 2021). A site's number counts its element's sites in the structure's order.", "Our tests had no ²H, and no ¹⁴N in a molecule. Where water or a CH₃, NH₃ or NH₄ group turns, a measured coupling is an average, and can be far smaller.", "The remaining notes are on the crystal's structure and ground state.", "The gap in r²SCAN+rVV10 is typically 20 to 30% too narrow, by our tests."], "caution": "Some of these results are doubtful; see the notes after them.", "values": {"sites": {"N1": {"Vzz_1e21_V_per_m2": -6.97, "asymmetry": 0.42, "Vzz_axis": "at 66° to the line to its nearest atom, an H", "isotope": "14N", "quadrupole_coupling_size_MHz": 3.44, "highest_NQR_line_MHz": 2.95}, "N2": {"Vzz_1e21_V_per_m2": -6.93, "asymmetry": 0.25, "Vzz_axis": "at 89° to the line to its nearest atom, an H", "isotope": "14N", "quadrupole_coupling_size_MHz": 3.42, "highest_NQR_line_MHz": 2.78}, "N3": {"Vzz_1e21_V_per_m2": -7.52, "asymmetry": 0.4, "Vzz_axis": "at 88° to the line to its nearest atom, an H", "isotope": "14N", "quadrupole_coupling_size_MHz": 3.72, "highest_NQR_line_MHz": 3.16}, "H1": {"Vzz_1e21_V_per_m2": 2.71, "asymmetry": 0.04, "isotope": "2H", "quadrupole_coupling_size_MHz": 0.187, "highest_NQR_line_MHz": 0.142}, "H2": {"Vzz_1e21_V_per_m2": 3.18, "asymmetry": 0.15, "isotope": "2H", "quadrupole_coupling_size_MHz": 0.219, "highest_NQR_line_MHz": 0.173}, "H3": {"Vzz_1e21_V_per_m2": 2.78, "asymmetry": 0.03, "isotope": "2H", "quadrupole_coupling_size_MHz": 0.192, "highest_NQR_line_MHz": 0.146}, "H4": {"Vzz_1e21_V_per_m2": 2.8, "asymmetry": 0.04, "isotope": "2H", "quadrupole_coupling_size_MHz": 0.194, "highest_NQR_line_MHz": 0.147}, "H5": {"Vzz_1e21_V_per_m2": 3.43, "asymmetry": 0.12, "isotope": "2H", "quadrupole_coupling_size_MHz": 0.237, "highest_NQR_line_MHz": 0.185}, "H6": {"Vzz_1e21_V_per_m2": 2.64, "asymmetry": 0.06, "isotope": "2H", "quadrupole_coupling_size_MHz": 0.182, "highest_NQR_line_MHz": 0.139}, "H7": {"Vzz_1e21_V_per_m2": 2.7, "asymmetry": 0.04, "isotope": "2H", "quadrupole_coupling_size_MHz": 0.187, "highest_NQR_line_MHz": 0.142}, "H8": {"Vzz_1e21_V_per_m2": 3.5, "asymmetry": 0.15, "isotope": "2H", "quadrupole_coupling_size_MHz": 0.242, "highest_NQR_line_MHz": 0.191}, "H9": {"Vzz_1e21_V_per_m2": 2.85, "asymmetry": 0.04, "isotope": "2H", "quadrupole_coupling_size_MHz": 0.197, "highest_NQR_line_MHz": 0.15}, "H10": {"Vzz_1e21_V_per_m2": 2.87, "asymmetry": 0.23, "isotope": "2H", "quadrupole_coupling_size_MHz": 0.198, "highest_NQR_line_MHz": 0.16}, "H11": {"Vzz_1e21_V_per_m2": 2.67, "asymmetry": 0.04, "isotope": "2H", "quadrupole_coupling_size_MHz": 0.185, "highest_NQR_line_MHz": 0.14}, "H12": {"Vzz_1e21_V_per_m2": 2.79, "asymmetry": 0.04, "isotope": "2H", "quadrupole_coupling_size_MHz": 0.192, "highest_NQR_line_MHz": 0.146}, "H13": {"Vzz_1e21_V_per_m2": 2.8, "asymmetry": 0.02, "isotope": "2H", "quadrupole_coupling_size_MHz": 0.194, "highest_NQR_line_MHz": 0.146}, "H14": {"Vzz_1e21_V_per_m2": 2.81, "asymmetry": 0.03, "isotope": "2H", "quadrupole_coupling_size_MHz": 0.194, "highest_NQR_line_MHz": 0.147}, "H15": {"Vzz_1e21_V_per_m2": 2.81, "asymmetry": 0.03, "isotope": "2H", "quadrupole_coupling_size_MHz": 0.194, "highest_NQR_line_MHz": 0.147}, "H16": {"Vzz_1e21_V_per_m2": 2.76, "asymmetry": 0.04, "isotope": "2H", "quadrupole_coupling_size_MHz": 0.191, "highest_NQR_line_MHz": 0.145}, "Cd": {"Vzz_1e21_V_per_m2": -9.85, "asymmetry": 0.5}, "C1": {"Vzz_1e21_V_per_m2": 1.1, "asymmetry": 0.29}, "C2": {"Vzz_1e21_V_per_m2": 3.79, "asymmetry": 0.31}, "C3": {"Vzz_1e21_V_per_m2": 1.95, "asymmetry": 0.48}, "C4": {"Vzz_1e21_V_per_m2": 3.86, "asymmetry": 0.52}, "C5": {"Vzz_1e21_V_per_m2": 3.02, "asymmetry": 0.33}, "C6": {"Vzz_1e21_V_per_m2": 1.01, "asymmetry": 0.26}, "C7": {"Vzz_1e21_V_per_m2": 3.57, "asymmetry": 0.43}, "C8": {"Vzz_1e21_V_per_m2": 2.44, "asymmetry": 0.46}, "C9": {"Vzz_1e21_V_per_m2": 1.14, "asymmetry": 0.07}, "O1": {"Vzz_1e21_V_per_m2": 10.1, "asymmetry": 0.92, "isotope": "17O", "quadrupole_coupling_size_MHz": 6.23, "highest_NQR_line_MHz": 1.67}, "O2": {"Vzz_1e21_V_per_m2": -12.7, "asymmetry": 0.32, "isotope": "17O", "quadrupole_coupling_size_MHz": 7.85, "highest_NQR_line_MHz": 2.31}, "O3": {"Vzz_1e21_V_per_m2": -13.4, "asymmetry": 0.29, "isotope": "17O", "quadrupole_coupling_size_MHz": 8.28, "highest_NQR_line_MHz": 2.44}, "O4": {"Vzz_1e21_V_per_m2": -13.8, "asymmetry": 0.47, "isotope": "17O", "quadrupole_coupling_size_MHz": 8.55, "highest_NQR_line_MHz": 2.47}}}, "structure": {"cell": {"a": 25.665, "b": 5.437, "c": 8.975, "beta": 107.25}, "sites": [["N", "4c", 0.045, 0, 0.9346], ["N", "4c", 0.1371, 0.5569, 0.5467], ["N", "4c", 0.154, 0.3014, 0.8255], ["H", "4c", 0.012, 0.1436, 0.6432], ["H", "4c", 0.0151, 0.8777, 0.8812], ["H", "4c", 0.0304, 0.8294, 0.6422], ["H", "4c", 0.0703, 0.0578, 0.5866], ["H", "4c", 0.0651, 0.9175, 0.0374], ["H", "4c", 0.0997, 0.854, 0.4088], ["H", "4c", 0.1123, 0.8956, 0.8612], ["H", "4c", 0.1278, 0.3761, 0.5488], ["H", "4c", 0.1485, 0.8117, 0.2111], ["H", "4c", 0.1674, 0.145, 0.7849], ["H", "4c", 0.1758, 0.6468, 0.9156], ["H", "4c", 0.1829, 0.5463, 0.307], ["H", "4c", 0.1952, 0.8384, 0.4007], ["H", "4c", 0.2334, 0.1347, 0.1544], ["H", "4c", 0.239, 0.9252, 0.0092], ["H", "4c", 0.2519, 0.3212, 0.7971], ["Cd", "2a", 0, 0.3339, 0], ["C", "4c", 0.0464, 0.0164, 0.6657], ["C", "4c", 0.0748, 0.5134, 0.2862], ["C", "4c", 0.0804, 0.0358, 0.8362], ["C", "4c", 0.1071, 0.2887, 0.8637], ["C", "4c", 0.1179, 0.6769, 0.3955], ["C", "4c", 0.1643, 0.7208, 0.3239], ["C", "4c", 0.1661, 0.6733, 0.6749], ["C", "4c", 0.1838, 0.5267, 0.8273], ["C", "4c", 0.2448, 0.4735, 0.8679], ["O", "4c", 0.0428, 0.6245, 0.1697], ["O", "4c", 0.0747, 0.2885, 0.3106], ["O", "4c", 0.0864, 0.4652, 0.9113], ["O", "4c", 0.1802, 0.8916, 0.6753]], "relaxed_in": "r²SCAN+rVV10", "starting_structure": "a measured one from the Crystallography Open Database"}, "ground_state": {"method": "r²SCAN+rVV10", "program": "dft", "energy_above_hull_meV_per_atom": 110, "magnetic_order": "none"}, "notes_on_the_results": {"notes": ["By Löwdin's projections, N1's p orbital along the axis of Vzz holds 1.71 electrons, and the two across it 1.28 each on average; N2's p orbital along the axis of Vzz holds 1.59 electrons, and the two across it 1.24 each on average; N3's p orbital along the axis of Vzz holds 1.62 electrons, and the two across it 1.24 each on average. These counts move charge from anions to cations, so they compare only between sites with like neighbours, and to about 0.03 electron. In our tests such counts followed large changes of a gradient, but not always those of about 10%.", "Where the asymmetry is near 1, Vzz's sign and axis say little."]}, "run_times": {"this_property": ["r²SCAN+rVV10 single point with electric field gradients (65 atoms, 80 k-points): 35 s on 16 vCPUs (AMD EPYC).", "r²SCAN+rVV10 single point (65 atoms, 80 k-points): 90 s on 16 vCPUs (Intel Xeon).", "Together these used 33 vCPU-minutes."]}}